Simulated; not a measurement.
{"formula": "Hg2CdTeSe2", "space_group": "Cmc2_1", "property": "surface energy and work function", "of": {"face": "(0 0 1)", "terminations": ["half a plane of Hg, with TeSe2 at 2.65 Å beneath it as cut", "half a plane of Hg, with Cd at 0.20 Å beneath it as cut"]}, "method": {"name": "r²SCAN+rVV10 on a slab", "program": "dft"}, "notes": ["The cut leaves half of one plane on each side, and a face that ends in a whole plane can have very different values.", "The cut breaks 5.9 Hg–Se (2.67 to 2.68 Å), 2.0 Cd–Te (2.82 Å) and 2.0 Hg–Te (2.81 Å) bonds per nm², for the two new faces together.", "The slab's two sides differ, so its energy and stress are their means, and any pair of numbers is in the order of the terminations.", "The slab is bare and stoichiometric. A learned potential (PET-OMat) chose its cut and starting positions, from which r²SCAN+rVV10 relaxed it, with its middle held.", "The values leave out spin–orbit coupling."], "caution": "Some of these results are doubtful; see the notes after them.", "structure": {"cell": {"a": 13.253, "b": 7.657, "c": 7.261}, "sites": [["Hg", "8b", 0.1714, 0.1624, 0], ["Cd", "4a", 0, 0.3137, 0.4726], ["Te", "4a", 0, 0.3329, 0.861], ["Se", "8b", 0.1694, 0.1632, 0.3675]], "relaxed_in": "r²SCAN+rVV10", "starting_structure": "a calculated one from the Alexandria database", "slab": {"atoms": 24, "thickness_A": 14.5, "surface_cell": {"a": 7.65, "b": 7.65, "gamma": 120.0}}}, "values": {"mean_surface_energy_J_per_m2": null, "work_function_eV": null}, "ground_state": {"method": "r²SCAN+rVV10", "program": "dft", "energy_above_hull_meV_per_atom": 43, "magnetic_order": "none"}, "notes_on_the_results": {"notes": ["More than 3.5 Å below the face, neighbouring atoms move 1.3 Å against each other as the slab relaxes, so it may no longer be a piece of this crystal. So its figures are unreliable, and none is given as a value.", "The remaining notes are on the crystal's structure and ground state.", "The ground state's bands, in r²SCAN+rVV10, touch or overlap only slightly, and that functional can close a real gap."], "on_the_method": {"known_error": "None applies, since it gives no value."}}, "run_times": {"this_property": ["The learned potential PET-OMat, first guess at the structure, which DFT may not use (12 atoms): 10 s on 4 vCPUs (AMD EPYC).", "The learned potential PET-OMat, screening and relaxations of candidate slabs, 3 runs (at most 112 atoms): from 59 s (1 face) to 7.0 min (12 faces) on 16 vCPUs, summing to 9.1 min.", "r²SCAN+rVV10 relaxation in a fixed cell, 3 runs (24 atoms, 25 k-points, cell with vacuum): from 49 s (5 steps) to 2.9 min (11 steps) on 16 vCPUs (AMD EPYC), summing to 4.9 min.", "r²SCAN+rVV10 single point, 6 runs: from 34 s (12 atoms, 576 k-points) to 1.7 min (24 atoms, 64 k-points, cell with vacuum) on 16 vCPUs (AMD EPYC), summing to 6.3 min.", "r²SCAN+rVV10 single point with band energies, 2 runs (24 atoms, 64 k-points, bands at 16 k-points, cell with vacuum): 79 to 89 s each on 16 vCPUs (AMD EPYC).", "Together these used 6.2 vCPU-hours.", "These runs were for 3 cuts of its faces together."]}}